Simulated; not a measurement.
{"formula": "WGeAs", "space_group": "C2/m", "property": "orbital make-up of the electronic states", "method": {"name": "r²SCAN, with Löwdin's projections of the states", "program": "our DFT code", "known_error": "In our tests on 61 crystals, our DFT code and VASP agreed within 0.05 eV on a centre and 1 point on a share nine times in ten, but another choice of orbitals often changes a share by 10 to 60% of itself, and typically moves a centre by 0.1 eV, or by 0.3 for an early metal's d and 0.7 for a metal's p."}, "notes": ["Our DFT code projects the states on free atoms' orbitals, made orthogonal by Löwdin's method, and our own script averages over energy, so counts and shares are approximate.", "A shell's centre is the mean energy of the middle 80% of its filled states, over all its element's atoms, and its marks are the means around their 10% and 90% points. Its count includes its share of the bonds, so a formally empty shell has one too.", "Energies are from the Fermi level, and states are counted down to −17 eV. A shell may have gaps between its marks, so its centre is a mean and needn't be a level. Weight in a distant band can pull a mark far out, and the centre too.", "Densities of states are of both spins, and are converged to about 5%, except beside narrow peaks and in dips. Those at the Fermi level are averaged over about 0.1 eV, so beside a steep edge they take in its tail.", "The rest of the states lies in shells that aren't named, such as most elements' outer s, or in no orbital, as between the atoms. Most metals' empty p shells aren't projected on, so their neighbours' counts and shares take in part of that weight.", "These states are calculated without spin–orbit coupling, which would split W 5d."], "structure": {"cell": {"a": 9.225, "b": 3.304, "c": 7.683, "beta": 120.16}, "sites": [["W", "4i", 0.1542, 0, 0.2008], ["Ge", "4i", 0.3944, 0, 0.1], ["As", "4i", 0.1438, 0, 0.5348]], "relaxed_in": "r²SCAN", "starting_structure": "a calculated one from the Materials Project"}, "values": {"filled_shells": {"W 5d": {"electrons_per_atom": 5.1, "centre_eV": -2.65, "lower_mark_eV": -7.1, "upper_mark_eV": -0.8}, "Ge 4s": {"electrons_per_atom": 1.4, "centre_eV": -8.55, "lower_mark_eV": -11.1, "upper_mark_eV": -3.5}, "Ge 4p": {"electrons_per_atom": 2.7, "centre_eV": -3.31, "lower_mark_eV": -8.2, "upper_mark_eV": -1.0}, "As 4s": {"electrons_per_atom": 1.6, "centre_eV": -11.46, "lower_mark_eV": -14.0, "upper_mark_eV": -6.0}, "As 4p": {"electrons_per_atom": 3.3, "centre_eV": -4.0, "lower_mark_eV": -8.7, "upper_mark_eV": -1.3}}, "states_at_the_fermi_level_per_eV_per_atom": 0.11, "mean_states_per_eV_per_atom_in_ranges_from_the_fermi_level": {"−1.5 to 0 eV": 0.56, "−0.3 to 0 eV": 0.15, "0 to 0.3 eV": 0.095, "0 to 1.5 eV": 0.29}, "shares_at_the_fermi_level_percent": {"W 5d": 74, "Ge 4p": 12, "As 4p": 9, "As 4s": 2, "Ge 4s": 2, "the rest": 2}, "states_at_the_fermi_level_per_eV_per_atom_of_its_element": {"W 5d": 0.25, "Ge 4s": 0.007, "Ge 4p": 0.039, "As 4s": 0.008, "As 4p": 0.029}}, "ground_state": {"method": "r²SCAN", "program": "our DFT code", "energy_above_hull_meV_per_atom": 48, "magnetic_order": "none"}, "notes_on_the_results": {"notes": ["Within 1.5 eV of the Fermi level the density of states, per eV and atom and averaged over about 0.1 eV, is highest (0.99) at −1.30 eV. Within 1.5 eV of the Fermi level it is lowest (0.083) at +0.10 eV."]}, "run_times": {"this_property": ["Our DFT code, r²SCAN single point with density of states (6 atoms, 12×12×12 k-mesh, 22×22×22 k-mesh for the density of states): 75 s on 16 vCPUs (AMD EPYC)."]}}